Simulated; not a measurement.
{"material": "amorphous SiO₂/largely crystalline HfO₂ with an oxide layer of 75% Y and 25% Mo", "family": "dipole layers between amorphous silica and largely crystalline hafnia", "design": {"dopant": "Y", "codopant": "Mo", "share": 25}, "added_cations_1e14_per_cm2": {"Mo": 1.81, "Y": 5.44}, "method": "Learned potentials made this structure. NEP89 quenched the two films, and PET-MAD relaxed them, and then, with every mass set to 25 u, melted the middle of the stack at 5000 K, held it at 3200 K for 4.5 ps, cooled it to 1400 K in 9 ps and then to 100 K, and relaxed it. r²SCAN at 500 eV (PAW, Γ point, dipole correction) then relaxed it for up to 12 steps, towards 0.12 eV/Å. Atoms tagged 0 stayed where the potentials put them, and those tagged 2 moved as one body. The undoped stacks' and crystalline oxides' values were calculated beforehand in the DFT code, with the same PAW files. A threshold shift is the vacuum step of a blank, which is the same stack with a layer of HfO₂, less this stack's.", "check_against_measurements": "This method missed its check: for six elements, differences between mean shifts were 0.32 V off, where 0.25 was allowed and predicting no change gives 0.44. That supports a large change's direction, and not its size. The other quantities are unchecked. No measured shift was compared for Mo. Measured with Y alone, in other stacks: −0.14 V for 0.1 nm of its oxide, and −0.22 V for 0.7 nm (Zheng et al., IEEE Transactions on Electron Devices, 2022).", "limits": "There is no silicon channel, gate metal or fixed charge, and the layer was put at the interface by hand. The potentials have no explicit long-range electrostatics. PET-MAD's energies favour large dipoles more than r²SCAN's do, so it probably exaggerates differences between layers. The slab's free faces can set its gap. The melt's height is fixed by an assumed volume for each oxide, which the added thickness mostly repeats.", "note": "This is one small glass. Its step scatters from glass to glass by 0.6 to 1.2 V, depending on the layer, so only the mean of many is a prediction. A state's shares are as the DFT code divides it among the atoms, and another division would give other shares.", "zero_of_the_shifts": "The blank only adds HfO₂ to HfO₂, which should shift nothing, yet its vacuum step lies 0.26 ± 0.05 V from that of the stack with no layer, for an unknown cause. So the zero of these shifts is unsure by about that much, and those from the blank were mostly more negative than the measured ones.", "threshold_shift_of_all_cells_V": {"mean": -0.419, "standard_error": 0.08, "cells": 128, "mean_from_the_stack_with_no_layer": -0.154}, "r2SCAN": {"vacuum_step_hafnia_less_silica_eV": 0.751, "slab_gap_eV": 2.324, "highest_filled_state_shares": {"O": 0.95, "Si": 0.0, "Hf": 0.04, "Y": 0.0, "Mo": 0.0}, "lowest_empty_state_shares": {"O": 0.41, "Si": 0.0, "Hf": 0.0, "Y": 0.03, "Mo": 0.55}, "threshold_shift_V": -2.613, "largest_force_left_eV_per_angstrom": 0.09, "dopants": {"Mo": {"effective_coordination_number": 4.1, "oxygen_bond_angstrom": 1.802, "share_of_its_oxygens_on_Si": 0.0, "share_of_its_oxygens_on_Hf": 0.44}, "Y": {"effective_coordination_number": 5.15, "oxygen_bond_angstrom": 2.244, "share_of_its_oxygens_on_Si": 0.15, "share_of_its_oxygens_on_Hf": 0.7}}, "Si_O_Si_bridges": 47, "oxygens_on_one_Si": 2, "O_O_bonds": 0}, "structure_from_the_learned_potentials": {"cell_angstrom": [10.5, 10.5, 30.0], "elements": "O O O O Si O Si O O O O O Si O O Si Si Si O Si Si O O O Si O Si O O Si O O O Si O O O O O Si Si O O Si O O O O O Si Si O O O O O O Si Si O Si O O O Si Si O O Si O O Si O Hf Hf O O O O O O O O O O O O Hf O O Hf Hf O O O Hf Hf O O Hf O Hf Hf O Hf Hf Hf Hf O O Hf O Hf O O O O O O O O O O Hf O O O O Hf Hf Hf Hf O O O O Hf O Hf O O Hf O O O Y Y O Y Y Mo O Y O O Y O O Mo O O O O O O O O", "tags": "01001111001000010100011011110001001000001110110010001011111100011010110121211222221112211222122211121112112111222212111121112122211212222221211111111111111111111111111", "positions_angstrom": [[7.958, 3.794, 7.829], [6.059, 8.482, 10.251], [5.118, 6.359, 5.529], [9.864, 5.05, 6.278], [2.866, 9.78, 9.691], [0.821, 2.847, 10.022], [3.376, 4.618, 11.134], [6.246, 10.123, 12.254], [9.252, 0.925, 7.98], [0.346, 1.408, 5.848], [4.041, 5.005, 18.323], [6.62, 9.999, 7.843], [1.799, 3.466, 8.792], [5.679, 4.941, 7.618], [5.818, 0.955, 5.67], [0.223, 7.87, 12.173], [1.825, 1.175, 6.525], [5.96, 8.564, 11.879], [1.164, 7.209, 6.736], [4.845, 2.131, 6.221], [5.746, 4.946, 5.985], [6.416, 3.779, 9.883], [6.698, 2.252, 11.921], [1.703, 10.051, 6.531], [0.882, 1.352, 10.702], [4.567, 7.931, 12.505], [8.062, 6.425, 11.915], [7.406, 4.94, 12.078], [5.318, 7.782, 7.859], [0.31, 5.913, 7.31], [3.46, 8.271, 6.184], [2.395, 4.347, 12.366], [8.858, 8.914, 9.01], [5.643, 9.071, 8.792], [2.792, 8.9, 11.03], [2.117, 8.838, 8.609], [7.311, 4.863, 5.52], [4.976, 3.59, 5.469], [1.847, 2.175, 7.813], [2.095, 8.552, 7.011], [9.408, 7.513, 9.546], [10.434, 9.273, 12.83], [7.701, 0.511, 10.204], [9.296, 1.217, 6.351], [9.592, 6.669, 12.609], [3.126, 3.909, 9.679], [4.357, 10.012, 9.11], [9.771, 6.56, 8.335], [8.281, 6.678, 10.348], [6.4, 3.652, 8.302], [5.002, 7.804, 6.259], [8.697, 2.614, 5.775], [0.146, 7.808, 10.562], [8.28, 0.032, 5.802], [10.272, 0.295, 10.186], [8.621, 0.666, 12.724], [3.437, 6.239, 10.875], [8.967, 0.03, 9.289], [7.336, 0.764, 11.776], [9.402, 3.738, 13.754], [6.719, 10.214, 6.206], [3.318, 1.574, 5.947], [5.481, 2.404, 7.731], [0.664, 1.302, 12.328], [10.143, 0.358, 13.26], [8.514, 4.124, 6.333], [2.287, 0.709, 10.158], [6.064, 8.851, 5.581], [6.396, 3.773, 11.476], [7.113, 7.589, 12.505], [1.253, 4.799, 8.042], [3.148, 7.547, 11.777], [6.369, 2.349, 22.707], [4.585, 9.392, 20.259], [7.834, 2.347, 24.1], [7.4, 0.404, 16.924], [10.499, 4.053, 20.802], [1.116, 5.85, 22.711], [1.116, 9.354, 22.707], [1.119, 2.352, 22.717], [9.092, 9.362, 22.51], [3.88, 7.603, 24.466], [2.738, 0.937, 17.548], [7.975, 0.867, 20.243], [5.024, 10.253, 16.108], [6.686, 4.095, 24.529], [3.843, 9.364, 22.511], [8.548, 9.266, 20.302], [5.111, 2.301, 18.23], [3.878, 4.101, 24.477], [5.256, 7.598, 23.001], [7.838, 5.846, 24.099], [4.015, 2.841, 15.815], [1.441, 7.602, 24.519], [9.094, 2.35, 22.518], [5.25, 0.6, 22.999], [3.326, 3.123, 17.74], [1.619, 4.47, 17.477], [2.233, 6.282, 19.962], [0.0, 0.602, 23.002], [5.06, 0.641, 20.945], [5.675, 5.795, 17.266], [1.336, 8.298, 19.22], [6.691, 7.597, 24.525], [4.251, 5.736, 20.285], [6.55, 9.249, 17.63], [7.838, 9.351, 24.096], [1.451, 0.955, 19.356], [7.828, 7.577, 20.9], [0.123, 0.721, 20.872], [2.588, 5.85, 24.096], [6.366, 9.349, 22.711], [2.587, 2.351, 24.105], [9.126, 4.101, 24.473], [10.241, 1.957, 18.571], [1.434, 0.599, 24.529], [6.224, 5.912, 19.291], [1.708, 7.236, 12.614], [4.864, 7.532, 20.902], [5.052, 4.09, 20.934], [9.125, 0.599, 24.474], [9.252, 5.616, 18.88], [10.422, 8.146, 20.528], [7.931, 5.707, 20.379], [6.683, 0.6, 24.525], [2.605, 8.215, 17.054], [3.876, 0.602, 24.473], [1.438, 4.103, 24.531], [0.003, 7.602, 22.998], [9.32, 2.317, 20.377], [2.083, 6.212, 16.403], [0.002, 4.099, 23.005], [6.583, 9.363, 19.598], [9.093, 5.852, 22.514], [9.13, 7.603, 24.467], [3.846, 5.847, 22.513], [2.587, 9.354, 24.095], [3.843, 2.354, 22.519], [5.25, 4.096, 23.004], [2.241, 2.812, 19.415], [6.367, 5.845, 22.714], [0.81, 5.026, 19.23], [0.72, 6.8, 17.973], [7.797, 3.653, 20.376], [2.562, 10.004, 15.122], [0.636, 5.134, 13.65], [9.56, 0.558, 16.938], [6.55, 4.224, 16.67], [6.086, 2.307, 20.159], [6.039, 2.011, 16.286], [3.311, 9.903, 16.636], [4.23, 6.027, 15.817], [9.209, 6.953, 17.028], [8.503, 2.632, 16.095], [6.476, 3.445, 14.276], [4.134, 4.35, 14.34], [4.847, 4.196, 11.874], [6.859, 7.406, 16.873], [8.094, 3.917, 14.963], [2.567, 9.76, 19.96], [2.166, 4.762, 14.965], [0.444, 6.637, 15.372], [10.193, 0.502, 14.838], [8.408, 5.604, 15.398], [0.636, 9.916, 18.204], [8.699, 8.914, 18.143], [4.564, 9.135, 18.248]]}, "structure_after_r2SCAN": {"cell_angstrom": [10.5, 10.5, 30.0], "elements": "O O O O Si O Si O O O O O Si O O Si Si Si O Si Si O O O Si O Si O O Si O O O Si O O O O O Si Si O O Si O O O O O Si Si O O O O O O Si Si O Si O O O Si Si O O Si O O Si O Hf Hf O O O O O O O O O O O O Hf O O Hf Hf O O O Hf Hf O O Hf O Hf Hf O Hf Hf Hf Hf O O Hf O Hf O O O O O O O O O O Hf O O O O Hf Hf Hf Hf O O O O Hf O Hf O O Hf O O O Y Y O Y Y Mo O Y O O Y O O Mo O O O O O O O O", "tags": "01001111001000010100011011110001001000001110110010001011111100011010110121211222221112211222122211121112112111222212111121112122211212222221211111111111111111111111111", "positions_angstrom": [[7.958, 3.794, 7.829], [6.079, 8.488, 10.244], [5.118, 6.359, 5.529], [9.864, 5.05, 6.278], [2.878, 9.758, 9.706], [0.828, 2.824, 10.006], [3.381, 4.585, 11.106], [6.307, 10.1, 12.26], [9.252, 0.925, 7.98], [0.346, 1.408, 5.848], [4.378, 4.627, 18.267], [6.62, 9.999, 7.843], [1.799, 3.466, 8.792], [5.679, 4.941, 7.618], [5.818, 0.955, 5.67], [0.268, 7.764, 12.15], [1.825, 1.175, 6.525], [6.002, 8.547, 11.881], [1.164, 7.209, 6.736], [4.845, 2.131, 6.221], [5.746, 4.946, 5.985], [6.422, 3.78, 9.875], [6.75, 2.212, 11.86], [1.703, 10.051, 6.531], [0.923, 1.33, 10.691], [4.609, 7.933, 12.497], [8.092, 6.385, 11.911], [7.402, 4.915, 12.063], [5.318, 7.782, 7.859], [0.31, 5.913, 7.31], [3.46, 8.271, 6.184], [2.291, 4.289, 12.204], [8.858, 8.914, 9.01], [5.643, 9.071, 8.792], [2.822, 8.852, 11.018], [2.117, 8.838, 8.609], [7.311, 4.863, 5.52], [4.976, 3.59, 5.469], [1.847, 2.175, 7.813], [2.095, 8.552, 7.011], [9.41, 7.506, 9.551], [10.435, 9.183, 12.737], [7.761, 0.492, 10.215], [9.296, 1.217, 6.351], [9.63, 6.574, 12.582], [3.154, 3.904, 9.621], [4.357, 10.012, 9.11], [9.771, 6.56, 8.335], [8.283, 6.666, 10.342], [6.4, 3.652, 8.302], [5.002, 7.804, 6.259], [8.697, 2.614, 5.775], [0.177, 7.732, 10.534], [8.28, 0.032, 5.802], [10.341, 0.262, 10.138], [8.686, 0.613, 12.739], [3.53, 6.207, 10.88], [9.006, 0.019, 9.292], [7.403, 0.732, 11.789], [9.522, 3.447, 13.501], [6.719, 10.214, 6.206], [3.318, 1.574, 5.947], [5.481, 2.404, 7.731], [0.729, 1.215, 12.303], [10.224, 0.257, 13.229], [8.514, 4.124, 6.333], [2.332, 0.701, 10.154], [6.064, 8.851, 5.581], [6.408, 3.734, 11.47], [7.159, 7.568, 12.492], [1.253, 4.799, 8.042], [3.196, 7.508, 11.784], [6.735, 1.943, 22.623], [4.943, 8.985, 20.181], [8.2, 1.94, 24.016], [7.738, 0.133, 16.973], [10.865, 3.657, 20.716], [1.482, 5.443, 22.626], [1.483, 8.948, 22.623], [1.485, 1.946, 22.633], [9.458, 8.956, 22.425], [4.246, 7.197, 24.382], [3.07, 0.523, 17.426], [8.34, 0.465, 20.187], [5.434, 9.918, 16.071], [7.052, 3.688, 24.445], [4.21, 8.957, 22.427], [8.881, 8.873, 20.252], [5.459, 1.963, 18.16], [4.245, 3.695, 24.393], [5.622, 7.191, 22.916], [8.205, 5.44, 24.015], [4.304, 2.5, 15.77], [1.808, 7.196, 24.435], [9.461, 1.944, 22.434], [5.616, 0.193, 22.915], [3.657, 2.769, 17.712], [1.95, 4.112, 17.439], [2.568, 5.915, 19.872], [0.366, 0.196, 22.918], [5.416, 0.231, 20.853], [5.984, 5.473, 17.214], [1.68, 7.91, 19.162], [7.058, 7.191, 24.441], [4.589, 5.345, 20.23], [6.891, 8.91, 17.544], [8.205, 8.945, 24.012], [1.81, 0.538, 19.294], [8.147, 7.191, 20.841], [0.489, 0.324, 20.788], [2.955, 5.443, 24.012], [6.732, 8.942, 22.626], [2.953, 1.944, 24.02], [9.492, 3.695, 24.389], [10.614, 1.604, 18.498], [1.801, 0.193, 24.444], [6.571, 5.538, 19.203], [1.757, 7.173, 12.587], [5.22, 7.13, 20.818], [5.434, 3.71, 20.844], [9.492, 0.192, 24.39], [9.563, 5.277, 18.837], [10.755, 7.736, 20.443], [8.248, 5.316, 20.345], [7.049, 0.193, 24.441], [2.921, 7.858, 16.977], [4.243, 0.196, 24.389], [1.804, 3.697, 24.447], [0.37, 7.196, 22.913], [9.68, 1.926, 20.312], [2.366, 5.884, 16.352], [0.369, 3.693, 22.921], [6.923, 8.98, 19.509], [9.459, 5.446, 22.429], [9.497, 7.197, 24.382], [4.212, 5.441, 22.429], [2.954, 8.948, 24.01], [4.21, 1.948, 22.434], [5.617, 3.69, 22.92], [2.66, 2.35, 19.375], [6.734, 5.439, 22.63], [1.098, 4.692, 19.168], [1.027, 6.442, 17.911], [8.16, 3.254, 20.267], [3.037, 9.584, 14.993], [0.687, 4.964, 13.692], [9.888, 0.2, 16.938], [6.907, 3.956, 16.568], [6.439, 1.907, 20.1], [6.366, 1.684, 16.243], [3.698, 9.515, 16.55], [4.472, 5.665, 15.777], [9.506, 6.628, 16.984], [8.75, 2.292, 15.887], [6.659, 3.249, 14.187], [4.319, 4.018, 14.336], [4.839, 4.099, 11.859], [7.18, 7.051, 16.758], [8.324, 3.616, 14.824], [2.927, 9.362, 19.874], [2.331, 4.473, 14.862], [0.736, 6.457, 15.345], [10.401, 0.305, 14.792], [8.884, 5.247, 15.286], [0.944, 9.524, 18.162], [9.015, 8.561, 18.046], [4.906, 8.703, 18.145]]}, "run_times": ["melt and quench of 2 cells with the learned potential PET-MAD, 64 runs (167 atoms): 3,238 to 5,527 s each on 4 vCPUs (AMD EPYC, Intel Xeon).", "r²SCAN relaxation, 128 runs (167 atoms): 131 to 953 s each on 16 vCPUs (AMD EPYC, Intel Xeon).", "HSE06 single point, 4 runs (167 atoms): 482 to 805 s each on 16 vCPUs (AMD EPYC, Intel Xeon)."]}